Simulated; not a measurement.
{"formula": "MgCd4Se5", "space_group": "R3m", "property": "electronic permittivity and Born charges", "method": {"name": "HSE06 perturbation theory, with the ions held, on the structure from r²SCAN+rVV10", "program": "dft", "known_error": "In our tests of HSE06 on 19 crystals without moments, the electronic permittivity was typically 2% from the measured one, and at worst 35% too low."}, "notes": ["Those differ slightly, which adds to the error of any difference between the runs, and can by itself fail a check.", "The indices and the reflectance, at normal incidence, hold well below the gap and above the vibrations, and the polarisability is by Clausius and Mossotti's relation. A single permittivity is a mean over directions, and the single index and the reflectance follow from the mean electronic permittivity. The principal indices are listed lowest first, and the birefringence is their spread.", "Tensors have x along a and y in the plane of a and b, and a Born tensor is that of the atom at its site's listed position, with a row for each direction of the field. An element's sites are numbered in the structure's order.", "The structure's stability wasn't tested in HSE06.", "The remaining notes are on the crystal's structure and ground state.", "The gap in r²SCAN+rVV10 is typically 20 to 30% too narrow, by our tests."], "caution": "Some of these results are doubtful; see the notes after them.", "structure": {"cell": {"a": 4.292, "c": 52.504}, "sites": [["Mg", "3a", 0, 0, 0], ["Cd", "3a", 0, 0, 0.1998], ["Cd", "3a", 0, 0, 0.3982], ["Cd", "3a", 0, 0, 0.6005], ["Cd", "3a", 0, 0, 0.7991], ["Se", "3a", 0, 0, 0.1495], ["Se", "3a", 0, 0, 0.3478], ["Se", "3a", 0, 0, 0.5503], ["Se", "3a", 0, 0, 0.7488], ["Se", "3a", 0, 0, 0.9512]], "relaxed_in": "r²SCAN+rVV10", "starting_structure": "a calculated one from the Alexandria database"}, "values": {"electronic_permittivity": 5.64, "refractive_index": 2.38, "principal_refractive_indices": [2.365, 2.381, 2.381], "birefringence": 0.015, "reflectance_below_the_gap": 0.166, "electronic_polarisability_Å3_per_formula_unit": 40.5, "electronic_permittivity_tensor": [[5.67, 0, 0], [0, 5.67, 0], [0, 0, 5.59]], "born_charges_e": [{"site": "Mg", "mean": 2.02, "tensor": [[1.91, 0, 0], [0, 1.91, 0], [0, 0, 2.24]]}, {"site": "Cd1", "mean": 2.16, "tensor": [[2.21, 0, 0], [0, 2.21, 0], [0, 0, 2.08]]}, {"site": "Cd2", "mean": 2.18, "tensor": [[2.22, 0, 0], [0, 2.22, 0], [0, 0, 2.09]]}, {"site": "Cd3", "mean": 2.21, "tensor": [[2.2, 0, 0], [0, 2.2, 0], [0, 0, 2.22]]}, {"site": "Cd4", "mean": 2.17, "tensor": [[2.21, 0, 0], [0, 2.21, 0], [0, 0, 2.08]]}, {"site": "Se1", "mean": -2.16, "tensor": [[-2.21, 0, 0], [0, -2.21, 0], [0, 0, -2.07]]}, {"site": "Se2", "mean": -2.05, "tensor": [[-1.95, 0, 0], [0, -1.95, 0], [0, 0, -2.25]]}, {"site": "Se3", "mean": -2.16, "tensor": [[-2.19, 0, 0], [0, -2.19, 0], [0, 0, -2.08]]}, {"site": "Se4", "mean": -2.16, "tensor": [[-2.19, 0, 0], [0, -2.19, 0], [0, 0, -2.1]]}, {"site": "Se5", "mean": -2.21, "tensor": [[-2.21, 0, 0], [0, -2.21, 0], [0, 0, -2.23]]}]}, "ground_state": {"method": "r²SCAN+rVV10", "program": "dft", "energy_above_hull_meV_per_atom": 7, "magnetic_order": "none"}, "notes_on_the_results": {"notes": ["The field's k-mesh was a little too coarse. So HSE06's response is corrected by two thirds of the change that r²SCAN shows from that mesh to a converged one, since HSE06's electronic permittivity changed by about that share in our tests. Uncorrected, the mean electronic permittivity is 5.46.", "Where the gap without exact exchange is narrow or closed, as it is here, HSE06's electronic permittivity can be far off."]}, "run_times": {"this_property": ["HSE06 single point (10 atoms, 25 k-points): 18 s on 16 vCPUs (AMD EPYC).", "HSE06 DFPT permittivity and Born charges with their ground state (10 atoms, 25 k-points): 13 min on 16 vCPUs (AMD EPYC).", "r²SCAN DFPT permittivity and Born charges with their ground state (10 atoms, 25 k-points): 2.4 min on 4 vCPUs (AMD EPYC).", "r²SCAN DFPT permittivity and Born charges with their ground state (10 atoms, 100 k-points, 675-point k-mesh for the density and further k-points of its own for the field's response): 94 s on 16 vCPUs (AMD EPYC).", "Together these used 4.0 vCPU-hours."]}}